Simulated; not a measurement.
{"formula": "TbIr2Si2", "space_group": "I4/mmm", "property": "phonon-limited electrical resistivity", "method": {"name": "Harmonic phonons and their coupling to the electrons by linear response in r²SCAN, without spin–orbit coupling, and then the Boltzmann equation, whose result our own script scales to the converged plasma energy", "program": "our DFT code", "known_error": "In our tests it gave 0.35 to 1.6 times the measured resistivities of 37 compounds, and typically 0.85 times, but no crystal in those tests has 4f moments."}, "notes": ["The mesh of phonons stands for a supercell 11 Å wide. The electrons' smearing of 0.4 eV, with which the phonons were calculated, can hide a weak charge-density wave. For the sums over the Fermi surface, the phonons and their coupling were interpolated onto a much denser mesh.", "The resistivity that is given without an axis is the inverse of the conductivity's mean over directions, the mean free path is a mean too, and the plasma energy a root mean square.", "In our tests on 20 superconductors, λ in r²SCAN was typically 1.5 times the value inferred from experiment.", "The remaining notes are on the crystal's structure and ground state.", "Tb is calculated as trivalent, with its 4f electrons held in the core, so their moment and levels are left out. Its PAW file is pslibrary's, regenerated with an added f projector that was set by agreement with VASP.", "The ground state's values with spin–orbit coupling are our DFT code's without it, plus the changes that VASP finds in r²SCAN, since our DFT code can't add it with our PAW files that hold 4f electrons in the core."], "caution": "Some of these results are doubtful; see the notes after them.", "values": {"resistivity_300K_microohm_cm": 19, "resistivity_by_axis_300K_microohm_cm": {"a": 26, "c": 12}, "resistivity_rise_300K_percent_per_K": 0.38, "resistivity_77K_microohm_cm": 2.9, "resistivity_of_8nm_wire_along_best_of_three_axes_300K_microohm_cm": 22, "current_weighted_mean_free_path_300K_nm": 10, "drude_lifetime_300K_fs": 13, "electronic_thermal_conductivity_by_wiedemann_franz_300K_W_per_m_K": 39, "plasma_energy_eV": 4.5, "plasma_energy_by_axis_eV": {"a": 3.9, "c": 5.5}, "root_mean_square_fermi_speed_1e6_m_per_s": 0.56, "states_of_both_spins_at_fermi_level_per_eV_per_atom": 0.4, "electron_phonon_coupling_lambda": 0.35, "transport_electron_phonon_coupling": 0.36, "phonon_energy_below_which_half_of_the_transport_coupling_lies_meV": 14, "phonon_energy_below_which_half_of_the_resistivity_at_77K_lies_meV": 13}, "structure": {"cell": {"a": 4.063, "c": 9.941}, "sites": [["Tb", "2a", 0, 0, 0], ["Ir", "4d", 0, 0.5, 0.25], ["Si", "4e", 0, 0, 0.3777]], "relaxed_in": "r²SCAN", "starting_structure": "a measured one from the Crystallography Open Database"}, "ground_state": {"method": "r²SCAN", "program": "our DFT code", "energy_above_hull_meV_per_atom": 0, "magnetic_order_without_4f_moments": "none"}, "notes_on_the_results": {"notes": ["The density of states is averaged over much less than 0.1 eV, and a mean over that range differs from it.", "In μΩ cm, the resistivity is 1207 times the transport coupling, λ_tr, over the square of the plasma energy in eV, times 0.92 for how fully 300 K excites the phonons, and times 0.94 for the rest: the current favours the states that scatter least, and the bands change within kT of the Fermi level. The rise with temperature and the value at 77 K are by Ziman's formula, which at 77 K lay 10 to 80% above the full Boltzmann equation in our tests.", "The wire is a square one along c, the best of three directions at right angles, whose walls scatter every electron diffusely. Wires in other directions may differ: in our two tests on cubic metals, they gave up to 7% more in NiAl, and about twice as much in ReO₃.", "The mean free path isn't scaled to the converged plasma energy, and its convergence with the mesh for the Fermi surface wasn't checked. With an eighth of the points on the mesh for the Fermi surface, the resistivity comes out within 1%, and the wire's differs by under 1%. The full mesh's density of states is within 3% of the converged one. The phonons' own mesh wasn't refined. At q = (0.5, 0, 0.5) in the reciprocal axes of the cell that is given, where a distortion would double the primitive cell, the phonons are merely interpolated, so an instability there could be missed.", "The Fermi level lies on a narrow peak, where the density of states is 30% above its mean over about 0.2 eV either way. The smeared phonons don't feel that peak, and scattering would wash it out, so λ may be too high. The 4f moments of Tb, which would scatter the carriers too, are left out. Spin–orbit coupling is left out, which may matter with Ir.", "The remaining notes are on the crystal's structure and ground state.", "Learned potentials relaxed some other structures of this formula and put them higher, and DFT didn't calculate them, so one may still be lower."]}, "run_times": {"this_property": ["Our DFT code, r²SCAN single point, 2 runs (5 atoms): 4 s (128 k-points) and 8 s (1,125 k-points) on 4 vCPUs.", "Our DFT code, r²SCAN relaxation (5 atoms, 512 k-points, 2 steps): 7 s on 4 vCPUs (AMD EPYC).", "Our DFT code, r²SCAN DFPT electron–phonon coupling with its ground state, Boltzmann resistivity and Eliashberg equations (5 atoms, 432 k-points, 16-point q-mesh, 8,192-point fine k- and q-mesh): 41 min on 16 vCPUs (AMD EPYC).", "Together these used 11 vCPU-hours."]}}